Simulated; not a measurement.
{"formula": "Ti8WBi2", "space_group": "C2/m", "property": "plasma frequency and Fermi velocity", "method": {"name": "r²SCAN", "program": "The DFT code and BoltzTraP2 26.3.1", "known_error": "In our tests on 28 metals, its plasma frequencies missed the measured ones by 13% in the median and were mostly too high, most of all in the magnets Fe and FeSn, at 1.7 and 2.6 times the measured."}, "notes": ["BoltzTraP2 interpolated the bands from 814 irreducible k-points. The sums over the Fermi surface are at 300 K, without spin–orbit coupling. The plasma frequency is Drude's, unscreened. All electrons are taken to have one mean free path λ, which isn't calculated. Correlations that make electrons heavier are left out.", "These are the figures of the magnetic order that is given, and can change much with that order.", "The remaining notes are on the crystal's structure and ground state.", "r²SCAN can give a metal moments that are too large, or that the real one lacks, and can choose the wrong order."], "caution": "The crystal's structure or ground state is in some doubt; see the notes after the results.", "values": {"plasma_frequency_eV": 1.21, "rms_fermi_velocity_1e5_m_per_s": 1.55, "resistivity_times_mean_free_path_1e-16_ohm_m2": 58.4, "lowest_plasma_frequency_eV": 0.97, "highest_plasma_frequency_eV": 1.45, "resistivity_times_mean_free_path_along_best_axis_1e-16_ohm_m2": 46.9, "resistivity_times_mean_free_path_along_worst_axis_1e-16_ohm_m2": 97.1}, "structure": {"cell": {"a": 14.632, "b": 4.707, "c": 6.384, "beta": 110.39}, "sites": [["Ti", "4i", 0.1033, 0, 0.412], ["Ti", "4i", 0.1479, 0, 0.8981], ["Ti", "4i", 0.338, 0, 0.8299], ["Ti", "4i", 0.4942, 0, 0.2465], ["W", "2a", 0, 0, 0], ["Bi", "4i", 0.3088, 0, 0.3279]], "relaxed_in": "r²SCAN", "starting_structure": "a calculated one from the Alexandria database"}, "ground_state": {"method": "r²SCAN", "program": "dft", "energy_above_hull_meV_per_atom": 98, "magnetic_order": "antiferromagnetic"}, "notes_on_the_results": {"notes": ["The plasma frequency is 1.45 eV at 6° from c, 1.15 along b and 0.97 at 6° from the normal to the bc plane, with a root mean square of 1.21. On their own k-mesh, these sums have 0.44 states per eV and atom at the Fermi level.", "The resistivity times λ is 46.9 × 10⁻¹⁶ Ω m² at 3° from c, 50.6 along b and 97.1 at 3° from the normal to the bc plane, with a harmonic mean of 58.4.", "The remaining notes are on the crystal's structure and ground state.", "Started from a learned potential's guess instead, DFT relaxes the crystal into another form, with space group Immm and 19.02 Å³ per atom, which is 4 meV per atom lower."]}, "run_times": {"this_property": ["r²SCAN single point with band energies, 5 runs (11 atoms, 576 k-points, spin-polarised): from 41 s (bands at 112 k-points) to 91 s (bands at 814 k-points) on 16 vCPUs (AMD EPYC), summing to 5.4 min.", "BoltzTraP2, band interpolation and Boltzmann transport, 3 runs (11 atoms): from 3 s (12 bands, 112 irreducible k-points) to 6 s (14 bands, 814 irreducible k-points) on 4 vCPUs (Intel Xeon), summing to 13 s.", "Together these used 87 vCPU-minutes."]}}